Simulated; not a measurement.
{"formula": "Mn2Pd2Pt", "space_group": "Immm", "property": "orbital make-up of the electronic states", "method": {"name": "r²SCAN, with Löwdin's projections of the states", "program": "our DFT code", "known_error": "In our tests on 61 crystals, our DFT code and VASP agreed within 0.05 eV on a centre and 1 point on a share nine times in ten, but another choice of orbitals often changes a share by 10 to 60% of itself, and typically moves a centre by 0.1 eV, or by 0.3 for an early metal's d and 0.7 for a metal's p."}, "notes": ["Our DFT code projects the states on free atoms' orbitals, made orthogonal by Löwdin's method, and our own script averages over energy, so counts and shares are approximate.", "A shell's centre is the mean energy of the middle 80% of its filled states, over all its element's atoms, and its marks are the means around their 10% and 90% points. Its count includes its share of the bonds, so a formally empty shell has one too.", "Energies are from the Fermi level, and states are counted down to −12 eV. A shell may have gaps between its marks, so its centre is a mean and needn't be a level. Weight in a distant band can pull a mark far out, and the centre too.", "Densities of states are of both spins, and are converged to about 5%, except beside narrow peaks and in dips. Those at the Fermi level are averaged over about 0.1 eV, so beside a steep edge they take in its tail.", "These states are calculated without spin–orbit coupling, which would split Pt 5d.", "The remaining notes are on the crystal's structure and ground state.", "r²SCAN can give a metal moments that are too large, or that the real one lacks, and can choose the wrong order.", "r²SCAN's large moments on Mn made several metals' volumes over 5% too large in our tests."], "caution": "Some of these results are doubtful; see the notes after them.", "structure": {"cell": {"a": 2.834, "b": 3.664, "c": 14.277}, "sites": [["Mn", "4i", 0, 0, 0.3983], ["Pd", "4i", 0, 0, 0.1959], ["Pt", "2a", 0, 0, 0]], "relaxed_in": "r²SCAN", "starting_structure": "a calculated one from the Alexandria database"}, "values": {"filled_shells": {"Mn 3d": {"electrons_per_atom": 5.4, "centre_eV": -3.31, "lower_mark_eV": -5.1, "upper_mark_eV": -1.4}, "Pd 4d": {"electrons_per_atom": 9.4, "centre_eV": -2.9, "lower_mark_eV": -4.9, "upper_mark_eV": -1.0}, "Pt 5d": {"electrons_per_atom": 9.2, "centre_eV": -3.48, "lower_mark_eV": -5.4, "upper_mark_eV": -1.3}}, "states_at_the_fermi_level_per_eV_per_atom": 0.41, "mean_states_per_eV_per_atom_in_ranges_from_the_fermi_level": {"−1.5 to 0 eV": 0.9, "−0.3 to 0 eV": 0.35, "0 to 0.3 eV": 0.36, "0 to 1.5 eV": 0.42}, "shares_at_the_fermi_level_percent": {"Pd 4d": 28, "Mn 3d": 22, "Pt 5d": 10, "the rest": 40}, "states_at_the_fermi_level_per_eV_per_atom_of_its_element": {"Mn 3d": 0.23, "Pd 4d": 0.29, "Pt 5d": 0.2}}, "ground_state": {"method": "r²SCAN", "program": "our DFT code", "energy_above_hull_meV_per_atom": 35, "magnetic_order": "antiferromagnetic"}, "notes_on_the_results": {"notes": ["Within 1.5 eV of the Fermi level the density of states, per eV and atom and averaged over about 0.1 eV, is highest (1.39) at −0.85 eV. Within 1.5 eV of the Fermi level it is lowest (0.29) at +0.30 eV.", "The rest of the states lies in shells that aren't named, such as most elements' outer s, or in no orbital, as between the atoms. At the Fermi level it is so large that the named shells are a poor description. Most metals' empty p shells aren't projected on, so their neighbours' counts and shares take in part of that weight.", "The remaining notes are on the crystal's structure and ground state.", "In its magnetic order, a distortion shifts atoms by up to 0.02 Å, which is averaged out in the structure that is given."]}, "run_times": {"this_property": ["Our DFT code, r²SCAN single point with density of states (10 atoms, 700 k-points, 4,332-point k-mesh for the density of states, spin-polarised): 4.6 min on 16 vCPUs (Intel Xeon)."]}}